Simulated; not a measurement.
{"formula": "TmBi", "space_group": "Fm-3m", "property": "Seebeck coefficient against doping and temperature", "of": {"carriers": "holes"}, "method": {"name": "Boltzmann equation at a constant relaxation time, on r²SCAN's bands with spin–orbit coupling and without rVV10", "program": "VASP 6.6.1 and BoltzTraP2 26.3.1", "known_error": "In our tests on six undoped semimetals at 300 K, it had the wrong sign in four, and missed the measured coefficients by 9 to 177 μV/K. In later tests with our DFT code on ScAs and WSi₂, whose bands overlap by over 1 eV, it had the right signs, and missed their small coefficients by up to 7 μV/K. Our only test on a doped crystal whose bands overlap by over 0.1 eV in r²SCAN was Cu₃SbSe₄, which is really a semiconductor, and there it missed measured coefficients by up to 340 μV/K."}, "notes": ["The bands are VASP's, with its own PAW files, since our DFT code can't give spin–orbit coupling with the PAW files that we made to hold 4f in the core. So their gap without the coupling can differ from the ground state's.", "Each mass is that of one parabolic band with as many holes and the same conductivity or Seebeck coefficient. Those are of the holes alone, and count the undoped crystal's own among them.", "While one sign of carrier conducts, the coefficient depends on how the relaxation time changes with energy, and not on its length. The second set of values has scattering in proportion to the density of states, which in doped crystals missed measurements by more, nearly always falling short, and sometimes had the wrong sign. Among undoped semimetals it had the measured sign in CoSi, NbP, NbAs, TaAs and ScAs, but on r²SCAN's bands not in Fe₂VAl.", "Doping only moves the Fermi level in the static crystal's bands, which is crude at 10²¹ per cm³. Phonon drag and polarons are left out, and whether the crystal can be so doped or so heated isn't calculated.", "The remaining notes are on the crystal's structure and ground state.", "Tm is calculated as trivalent, with its 4f electrons held in the core, so their moment and levels are left out. Its PAW file is pslibrary's, regenerated with an added f projector that was set by agreement with VASP.", "The ground state's values with spin–orbit coupling are our DFT code's without it, plus the changes that VASP finds in r²SCAN, since our DFT code can't add it with our PAW files that hold 4f electrons in the core."], "caution": "Some of these results are doubtful; see the notes after them.", "values": {"net_doping_per_cm3": [1e+18, 1e+19, 1e+20, 1e+21], "seebeck_coefficient_microvolt_per_K": {"300 K": [-6, -6, -6, -1], "600 K": [-12, -12, -12, -2], "900 K": [-18, -18, -17, -1]}, "seebeck_coefficient_with_scattering_by_density_of_states_microvolt_per_K": {"300 K": [1, 1, 1, 1], "600 K": [1, 1, 1, 1], "900 K": [2, 2, 2, 1]}, "conductivity_over_relaxation_time_1e18_per_ohm_m_s": {"300 K": [140, 140, 130, 120], "600 K": [140, 140, 140, 120], "900 K": [140, 140, 140, 120]}, "undoped_seebeck_coefficient_microvolt_per_K": {"300 K": -6, "600 K": -12, "900 K": -18}, "undoped_seebeck_coefficient_with_scattering_by_density_of_states_microvolt_per_K": {"300 K": 1, "600 K": 1, "900 K": 2}, "undoped_conductivity_over_relaxation_time_1e18_per_ohm_m_s": {"300 K": 140, "600 K": 140, "900 K": 140}, "undoped_carriers_of_each_sign_per_cm3": {"300 K": 6.4e+20, "600 K": 6.6e+20, "900 K": 6.9e+20}, "fermi_level_below_the_valence_band_top_eV": {"300 K": [1.04, 1.04, 1.06, 1.28], "600 K": [1.04, 1.04, 1.06, 1.28], "900 K": [1.04, 1.05, 1.07, 1.28]}, "conductivity_mass_in_electron_masses": {"300 K": [0.27, 0.27, 0.28, 0.34], "600 K": [0.27, 0.27, 0.28, 0.34], "900 K": [0.28, 0.28, 0.29, 0.35]}, "seebeck_mass_in_electron_masses": {"300 K": [0.28, 0.28, 0.29, 0.36], "600 K": [0.29, 0.29, 0.3, 0.37], "900 K": [0.3, 0.3, 0.3, 0.39]}, "overlap_of_these_bands_eV": 1.51}, "structure": {"cell": {"a": 6.195}, "sites": [["Tm", "4a", 0, 0, 0], ["Bi", "4b", 0.5, 0.5, 0.5]], "relaxed_in": "r²SCAN+rVV10", "starting_structure": "a calculated one from the Materials Project"}, "ground_state": {"method": "r²SCAN+rVV10", "program": "our DFT code", "energy_above_hull_meV_per_atom": 0, "magnetic_order_without_4f_moments": "none"}, "notes_on_the_results": {"notes": ["The undoped crystal's own electrons and holes change the coefficient by 10 μV/K or more up to 10²¹ per cm³ at 300 K, up to 10²¹ at 600 K and up to 10²¹ at 900 K, and the second set's often at heavier doping and lower temperature too. Those values, of which some even have their sign reversed, hang on the overlap, and on giving electrons and holes the same relaxation time. r²SCAN can close a real gap. In our DFT code and without spin–orbit coupling, HSE06 gives these bands no gap.", "The bands have an overlap of 1.51 eV, against an overlap of 1.02 eV without spin–orbit coupling. A narrow gap or an overlap can change much with the method, and these results with it. The 4f electrons of Tm are held in the core. That leaves out their moments, which would scatter the carriers, and their levels, which may lie in the gap and trap them.", "Within 0.3 eV of their top, the valence bands have maxima at Γ (one valley, shared by 2 bands).", "BoltzTraP2 interpolated the bands from 640 k-points that symmetry leaves distinct, and misses further points in and around the overlap by about 1 meV.", "If the real crystal has a gap, even HSE06 may leave it too narrow or closed, since the structure was relaxed without one, which can move the bonds that set it.", "The undoped values hang on the overlap, and the coefficient above all on the assumption that electrons and holes have the same relaxation time. At 300, 600 and 900 K the two sets disagree even in its sign, so the bands alone don't settle it.", "No doping that was calculated gives the coefficient the carriers' own sign, so they have no power factor."]}, "run_times": {"this_property": ["VASP, r²SCAN single point, 2 runs (2 atoms): 17 s (5×5×5 k-mesh, light settings) and 48 s (12×12×12 k-mesh) on 4 vCPUs (AMD EPYC).", "VASP, r²SCAN single point with band energies (2 atoms, 9×9×9 k-mesh, bands at 72 k-points): 70 s on 4 vCPUs (AMD EPYC).", "VASP, r²SCAN+SOC single point with band energies, 4 runs (2 atoms, 1,024 k-points): from 5.0 min (bands at 35 k-points) to 22 min (bands at 241 k-points) on 4 vCPUs (AMD EPYC), summing to 57 min.", "BoltzTraP2, band interpolation and Boltzmann transport (2 atoms, 8 bands, 640 irreducible k-points): 46 s on 4 vCPUs (AMD EPYC).", "BoltzTraP2, band interpolation and search for valleys (2 atoms, 8 bands, 640 irreducible k-points): 32 s on 4 vCPUs (AMD EPYC).", "Together these used 4.0 vCPU-hours."]}}